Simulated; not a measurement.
{"formula": "P2TeS6", "space_group": "R3", "property": "second-order optical susceptibility", "method": {"name": "r²SCAN perturbation theory to third order, for the electrons at low frequency with the ions held, on the structure from r²SCAN+rVV10", "program": "The DFT code, with our own scripts for the figures over directions", "known_error": "In our tests on 17 crystals with gaps over 1.5 eV in r²SCAN, a main entry was typically 15% from the one measured with infrared light and at worst 3 times it, in NaNO₂, and small entries were far rougher."}, "notes": ["The response has local fields but no excitons, and keeps r²SCAN's own gap, which is about 1.6 eV on its k-mesh, though a mesh can miss the band edges.", "d is half of χ⁽²⁾, in Voigt's notation with x along a and z along c. Symmetry, and Kleinman's at low frequency, gives the entries that aren't listed, and all change sign in the inverted crystal.", "A powder's d is Kurtz and Perry's root mean square over orientations, which ignores phase matching. The largest d is a size, without its sign.", "The values leave out spin–orbit coupling.", "The remaining notes are on the crystal's structure and ground state.", "The gap in r²SCAN+rVV10 is typically 20 to 30% too narrow, by our tests.", "With spin–orbit coupling a gap in r²SCAN+rVV10 is usually too narrow, so it needn't be nearer the real one than the gap without."], "structure": {"cell": {"a": 6.141, "c": 19.541}, "sites": [["P", "3a", 0, 0, 0], ["P", "3a", 0, 0, 0.1136], ["Te", "3a", 0, 0, 0.3896], ["S", "9b", 0, 0.6828, 0.1427], ["S", "9b", -0.0084, 0.3126, 0.9712]], "relaxed_in": "r²SCAN+rVV10", "starting_structure": "a guess, made by putting other elements into another crystal's structure, and relaxing or resizing it with learned potentials"}, "values": {"powder_d_pm_per_V": 30.2, "largest_d_with_pump_and_harmonic_polarised_alike_pm_per_V": 41.5, "light_polarised_for_that_d": "at θ = 89° from z and φ = 29° from x", "d_pm_per_V": {"d22": -41.4, "d33": 21.6, "d11": 2.53, "d31": 0.74}, "refractive_indices_for_light_polarised": {"across c": 3.017, "along c": 2.274}, "miller_ratio_pm_per_V": 0.096}, "ground_state": {"method": "r²SCAN+rVV10", "program": "dft", "energy_above_hull_meV_per_atom": 0, "magnetic_order": "none"}, "notes_on_the_results": {"notes": ["Miller's ratio is the powder's d over the cube of the mean linear susceptibility. The run bounds its own numerical error at 0.12 pm/V in an entry of d."]}, "run_times": {"this_property": ["r²SCAN DFPT Raman tensors and χ⁽²⁾ with their ground state (9 atoms, 4×4×4 k-mesh, further k-points of its own for the field's response): 36 s on 16 vCPUs (AMD EPYC)."]}}